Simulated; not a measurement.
{"property": "adsorption energy", "adsorbate": "SiHMe3", "adsorbate_name": "trimethylsilane", "adsorbate_formula": "C3H10Si", "surface": "bare NiAl(110)", "series": ["Adsorption of trimethylsilyl compounds, Me3SiX, on bare NiAl(110), changing the group X", "Adsorption of the methylsilanes on bare NiAl(110), changing the number of methyl groups", "Adsorption of SiHMe3 on bare silicides and aluminides, changing the compound"], "definition": "The energy of the slab with one adsorbate, less those of the relaxed clean slab and the free adsorbate, so that a negative one means binding. It has no zero-point, thermal or spin–orbit term.", "method": "Plane-wave PAW DFT, with a dipole correction and Gaussian smearing of 0.2 eV, extrapolated to none. r²SCAN+rVV10 relaxed the slabs at a cutoff of 570 eV with a shifted 2×2 mesh, and their energies are single points with a Γ-centred 3×3 mesh. rev-vdW-DF2 and vdW-DF2 each relaxed the lowest structure and its references again, with no search of its own (so a looser form may be lower in it) and with the slab scaled to its own lattice, at 510 eV (570 for vdW-DF2). The free adsorbate is in a box, at Γ with 0.01 eV of smearing, relaxed from a conformer that the learned potential OrbMol chose. The DFT code's cutoffs are the middle of a smooth edge, and its single points have its search for lower electronic states. The slab's runs have no spin.", "slab": "The slab was cut from the bulk crystal, with 4 atomic layers. The lowest 2 are held at the bulk's places. Its cell has 32 Ni and 32 Al, and one adsorbate on one side, which is 1.08 per nm².", "search": "The learned potential PET-MAD with D3 and another learned potential proposed poses from 240 starts and 48 further moves. DFT took a few steps in 10 trials, and went on to relax 4. The search was for the whole molecule, and didn't look for its reactions, whose products may lie much lower. Starts were put in contact, so a barrier may lie between the gas and a structure here.", "known_errors": "Against 16 measured energies of NH₃ and small organic molecules on Cu, Ag, Au and Pt, r²SCAN+rVV10 failed our check. It missed them by 0.22 eV on average (31% of their mean), always binding too strongly, and changes between like cases by 0.22 eV (42%). The other methods' errors in the energies were 11% in rev-vdW-DF2, 34% in vdW-DF2 and 55% in RPBE (4 cases). None of those adsorbates had Si. Against the RPA on its own structures, on Cu, Ru, Mo and TiN, r²SCAN+rVV10 bound molecules more strongly by 0.42 eV on average (44%, in 38 cases), and atoms and radicals by 0.45 eV (12%, in 17). rev-vdW-DF2 did so by 21% and 13%. In 70 random cases, two searches that were at least as thorough as this one differed by over 0.05 eV in five (by up to 1.2 eV, or about 50%), and in a sixth only one of them found a minimum with the molecule whole. So a lower structure is missed in a few per cent or more. In 25 cases, 1.3 to 2 times the area moved the energy by 0.02 eV on average (1%), and 0.19 at most. On ten metallic faces two more held layers moved CO's and O's energies by 0.06 eV on average (2%), and by 0.13 at most.", "adsorption_energy_eV": {"r²SCAN+rVV10": -0.56, "rev-vdW-DF2": -0.49, "vdW-DF2": -0.28}, "agreement": "The 3 functionals agree on the sign. They span 0.28 eV, or 50% of r²SCAN+rVV10's value.", "log10_of_the_desorption_rate_per_s": {"about": "Only an estimate, which takes the binding energy for the barrier. Its prefactor of 1e16 per second is assumed, and could be off by two or three powers of ten. Each 0.1 eV of error in the energy is about another, and r²SCAN+rVV10 mostly binds too strongly, so the true rate is probably higher, and may lie outside the range. A reaction may come first.", "150 °C": {"r²SCAN+rVV10": 9, "range_over_the_functionals": [9, 13]}, "300 °C": {"r²SCAN+rVV10": 11, "range_over_the_functionals": [11, 14]}}, "in_r²SCAN+rVV10": {"geometry": {"about": "A bond here is a distance within 0.4 Å of the sum of two covalent radii, or 0.3 Å with H.", "binding": "1 of its H is bonded to 1 Ni of the surface.", "bonds_to_the_surface": {"adsorbate H (which had bonds to 1 Si) to surface Ni": {"ang": [1.66], "bond_index_ICOBI": [0.11]}}, "height_of_its_lowest_Si_over_the_outermost_Al_and_Ni_ang": 3.25, "its_most_changed_bonds_free_and_adsorbed_ang": {"Si–H": [[1.492, 1.545]], "Si–C": [[1.87, 1.86], [1.87, 1.86], [1.87, 1.861]]}, "largest_move_in_the_slab_but_for_H_ang": {"Ni": 0.14}, "shortest_distance_to_its_periodic_images_ang": 5.05}, "parts_of_the_energy_eV": {"straining_the_slab": 0.11, "straining_the_adsorbate": 0.06, "between_its_periodic_images_without_the_slab": 0.0, "joining_the_two_in_those_shapes": -0.73}, "rVV10's_term_within_the_whole_eV": -0.34, "bader_charges_e": {"net_on_the_adsorbate's_atoms": 0.04, "at_its_closest_bonds_before_and_after": {"adsorbate H (which had bonds to 1 Si)": [-0.72, -0.66], "surface Ni": [-1.81, -1.46]}}, "dipole_of_the_free_adsorbate_debye": 0.62, "work_function_clean_and_covered_eV": [4.87, 3.87], "d_band_centre_of_the_clean_site_from_the_fermi_level_eV": {"Ni": -1.65}, "other_relaxed_structures": [{"binding": "Its H is near enough to the surface's Al for a long or partial bond.", "closest_bonds": ["adsorbate H (which had bonds to 1 Si) to surface Al, 1.97 Å"], "energy_from_the_same_zero_eV": -0.43}], "structure": {"about": "In Å, from the slab's nearest atom, with z along the outward normal.", "cell_ang": [[11.43, 0.0, 0.0], [-5.715, 8.082, 0.0], [0.0, 0.0, 27.0]], "adsorbate": ["Si 0.00 -0.01 3.20", "H -0.01 -0.02 1.66", "C -1.54 -0.92 3.71", "H -2.43 -0.45 3.28", "H -1.64 -0.93 4.80", "H -1.51 -1.96 3.37", "C -0.01 1.78 3.71", "H -0.90 2.29 3.33", "H 0.86 2.31 3.34", "H -0.02 1.85 4.80", "C 1.57 -0.89 3.70", "H 2.44 -0.39 3.27", "H 1.68 -0.89 4.79", "H 1.57 -1.92 3.36"], "nearest_atoms_of_the_slab": ["Ni 0.00 0.00 0.00", "Al -1.46 -2.04 0.01", "Al 1.46 -2.04 0.01", "Al -1.47 2.04 0.01", "Al 1.46 2.04 0.01", "Ni -2.89 0.00 -0.15", "Ni 2.89 0.00 -0.15", "Al -1.42 0.00 -2.02", "Al 1.42 0.00 -2.02", "Ni 0.00 4.03 -0.14"]}}, "as_the_other_functionals_relaxed_it": {"rev-vdW-DF2": {"lattice_longer_by_percent": 0.8, "bond_from_its_H_to_Ni_ang": 1.71}, "vdW-DF2": {"lattice_longer_by_percent": 2.8, "binding": "Its H is near enough to the surface's Ni for a long or partial bond.", "distance_from_its_H_to_Ni_ang": 1.97}}, "orbital_levels_from_the_vacuum_eV": {"about": "An empty level within 1.2 eV of the vacuum is left out.", "r²SCAN+rVV10": {"free_adsorbate": {"highest_filled": -7.49}}}, "runs_below": "They are those on the slab with its adsorbate, and any that ran out of memory. The references' had like inputs, and are left out with their warnings. The first steps were stopped after six on purpose, which the DFT code can call a failure.", "run_times": ["relaxations with a learned potential, and not DFT (78 atoms): 15 s on one shared H100.", "search for poses with the learned potential PET-MAD-S 1.6.0 and D3 (78 atoms): 592 s on 16 vCPUs (Intel Xeon).", "r²SCAN+rVV10 first steps from several poses in the DFT code, 3 runs (78 atoms): 444 to 973 s each on 8 vCPUs (AMD EPYC, Intel Xeon).", "r²SCAN+rVV10 relaxation, 3 runs (78 atoms): 39 to 1,000 s each on 8 vCPUs (AMD EPYC, Intel Xeon).", "r²SCAN+rVV10 single point, 4 runs (78 atoms): 354 to 834 s each on 8 vCPUs (AMD EPYC, Intel Xeon).", "rev-vdW-DF2 relaxation (78 atoms): 500 s on 8 vCPUs (Intel Xeon).", "rev-vdW-DF2 single point (78 atoms): 63 s on 8 vCPUs (AMD EPYC).", "vdW-DF2 relaxation (78 atoms): 183 s on 8 vCPUs (AMD EPYC).", "vdW-DF2 single point (78 atoms): 63 s on 8 vCPUs (AMD EPYC)."]}